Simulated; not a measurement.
{"formula": "Zn3(PO4)2", "space_group": "P2_1/c", "property": "effective masses", "method": {"name": "r²SCAN without spin–orbit coupling or phonons, as the bare bands' conductivity masses, averaged over each edge's carriers at 300 K", "program": "The DFT code and BoltzTraP2 26.3.1", "known_error": "We have no test on bands as narrow as its holes', whose masses depend strongly on the functional, and whose real carriers often hop as small polarons, while in our tests the electrons' masses of 12 semiconductors were 8% off HSE06's."}, "notes": ["A carrier's mass is the harmonic mean over directions.", "The distance to the next band is the least at one k-point, among the states within 0.1 eV of the edge.", "Coordinates of k are in the reciprocal axes of the conventional cell.", "The remaining notes are on the crystal's structure and ground state.", "The gap in r²SCAN is typically 20 to 30% too narrow, by our tests."], "caution": "The crystal's structure or ground state is in some doubt; see the notes after the results.", "values": {"electron_mass_mₑ": 0.43, "electron_masses_by_direction_mₑ": {"along b": 0.41, "at 15° from [101]": 0.43, "at 12° from [10−1]": 0.45}, "electron_density_of_states_mass_mₑ": 0.43, "effective_density_of_conduction_states_at_300_K_per_cm3": 7e+18, "conduction_bottom_at": "Γ", "distance_to_the_next_conduction_band_eV": 2.09, "hole_mass_mₑ": 6.6, "hole_masses_by_direction_mₑ": {"at 10° from a": 5.3, "at 10° from the normal to the ab plane": 6.0, "along b": 9.9}, "hole_density_of_states_mass_mₑ": 8.9, "effective_density_of_valence_states_at_300_K_per_cm3": 6.6e+20, "valence_top_at": "near k = (0.5, 0.39, 0)", "distance_to_the_next_valence_band_eV": 0.0}, "structure": {"cell": {"a": 8.271, "b": 9.137, "c": 8.716, "beta": 112.96}, "sites": [["Zn", "4e", 0.0131, 0.1104, 0.3704], ["Zn", "4e", 0.2962, 0.1118, 0.0562], ["Zn", "4e", 0.4158, 0.7338, 0.0311], ["P", "4e", 0.1409, 0.614, 0.6793], ["P", "4e", 0.3574, 0.0599, 0.6915], ["O", "4e", 0.044, 0.181, 0.9228], ["O", "4e", 0.1285, 0.042, 0.2359], ["O", "4e", 0.1612, 0.0201, 0.603], ["O", "4e", 0.2213, 0.7255, 0.8188], ["O", "4e", 0.2517, 0.6009, 0.5725], ["O", "4e", 0.3953, 0.1836, 0.5905], ["O", "4e", 0.3943, 0.1143, 0.8702], ["O", "4e", 0.471, 0.5761, 0.1994]], "relaxed_in": "r²SCAN", "starting_structure": "a calculated one from the Materials Project"}, "ground_state": {"method": "r²SCAN", "program": "dft", "energy_above_hull_meV_per_atom": 9, "magnetic_order": "none"}, "notes_on_the_results": {"notes": ["The remaining notes are on the crystal's structure and ground state.", "The crystal lies 9 meV per atom above another structure of this formula, a measured one (COD 1534346) in space group C2/c."]}, "run_times": {"this_property": ["r²SCAN single point with band energies, 7 runs (52 atoms, 16 k-points): from 8 s (bands at 1 k-point) to 2.2 min (bands at 320 k-points) on 16 vCPUs (AMD EPYC), summing to 8.5 min.", "BoltzTraP2, band interpolation and Boltzmann transport (52 atoms, 12 bands, 523 irreducible k-points): 17 s on 4 vCPUs (AMD EPYC).", "Together these used 2.3 vCPU-hours."]}}